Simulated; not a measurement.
{"formula": "Pd3Au4In", "space_group": "Immm", "property": "plasma frequency and Fermi velocity", "method": {"name": "r²SCAN", "program": "The DFT code and BoltzTraP2 26.3.1", "known_error": "In our tests on 28 metals, its plasma frequencies missed the measured ones by 13% in the median and were mostly too high, most of all in the magnets Fe and FeSn, at 1.7 and 2.6 times the measured."}, "notes": ["BoltzTraP2 interpolated the bands from 627 irreducible k-points. The sums over the Fermi surface are at 300 K, without spin–orbit coupling. The plasma frequency is Drude's, unscreened. All electrons are taken to have one mean free path λ, which isn't calculated. Correlations that make electrons heavier are left out."], "caution": "The crystal's structure or ground state is in some doubt; see the notes after the results.", "structure": {"cell": {"a": 3.963, "b": 4.165, "c": 16.231}, "sites": [["Pd", "2a", 0, 0, 0], ["Pd", "4j", 0.5, 0, 0.3775], ["Au", "4i", 0, 0, 0.2489], ["Au", "4j", 0.5, 0, 0.1244], ["In", "2c", 0.5, 0.5, 0]], "relaxed_in": "r²SCAN", "starting_structure": "a calculated one from the Alexandria database"}, "values": {"plasma_frequency_eV": 5.92, "rms_fermi_velocity_1e5_m_per_s": 7.84, "resistivity_times_mean_free_path_1e-16_ohm_m2": 11.9, "lowest_plasma_frequency_eV": 5.26, "highest_plasma_frequency_eV": 6.25, "resistivity_times_mean_free_path_along_best_axis_1e-16_ohm_m2": 10.7, "resistivity_times_mean_free_path_along_worst_axis_1e-16_ohm_m2": 12.9}, "ground_state": {"method": "r²SCAN", "program": "dft", "energy_above_hull_meV_per_atom": 15, "magnetic_order": "none"}, "notes_on_the_results": {"notes": ["The plasma frequency is 6.25 eV along a, 6.19 along c and 5.26 along b, with a root mean square of 5.92. On their own k-mesh, these sums have 0.37 states per eV and atom at the Fermi level.", "The resistivity times λ is 10.7 × 10⁻¹⁶ Ω m² along c, 12.3 along a and 12.9 along b, with a harmonic mean of 11.9.", "The remaining notes are on the crystal's structure and ground state.", "The crystal's relaxation moved far from the starting structure."]}, "run_times": {"this_property": ["r²SCAN single point with band energies (8 atoms, 320 k-points, bands at 98 k-points): 20 s on 4 vCPUs (AMD EPYC).", "r²SCAN single point with band energies, 4 runs (8 atoms, 320 k-points): from 11 s (bands at 282 k-points) to 25 s (bands at 627 k-points) on 16 vCPUs (AMD EPYC), summing to 65 s.", "BoltzTraP2, band interpolation and Boltzmann transport, 3 runs (8 atoms, 5 bands): from 12 s (98 irreducible k-points) to 12 s (627 irreducible k-points) on 4 vCPUs (AMD EPYC), summing to 36 s.", "Together these used 21 vCPU-minutes."]}}